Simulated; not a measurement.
{"formula": "Cu2ZnSiTe2Se2", "space_group": "Fmm2", "property": "lattice thermal conductivity", "of": {"temperature_K": 600}, "method": {"name": "the phonons' Boltzmann equation with three-phonon, four-phonon and isotope scattering, and wave-like tunnelling between branches, on forces from r²SCAN", "program": "The DFT code, phono3py 4.13 and FourPhonon 1.3, with our own scripts for the force constants", "known_error": "In our test of r²SCAN near 300 K on 7 crystals with such strongly damped phonons, it was typically a factor of 1.4 from the measured value, and mostly too low."}, "notes": ["Te and Se are ordered here on sites with like surroundings, over which a real sample may mix them at random. The conductivity is the ordered model's. Scattering by disorder is left out, so the disordered alloy's may be several times lower, above all where it mixes unlike masses.", "The conductivity is a mean over directions, for the perfect lattice as it is at 0 K, whether or not that survives to this temperature.", "The force constants were fitted to the forces in 178 randomly displaced supercells, with Born charges found by perturbation theory with r²SCAN.", "The strongest bonds set the cubic forces' share, which says little of a loosely held atom.", "The carriers' medians are weighted by the heat that each mode carries, and that of the free path needn't be the product of the other two. These medians follow whichever modes still carry the heat, so more scattering can raise them.", "Branches are counted from the lowest at each wavevector.", "The phonons' mesh has 1,260 wavevectors, and a listed mode's share of the heat is that of all its equivalent wavevectors together. The modes nearest Γ also stand for the longer waves that the mesh misses, so their shares, and those of the lowest frequencies, depend on the mesh. The four-phonon rates are sampled at random, so the lifetime and share of a mode that is scattered mostly that way can be far off.", "Tunnelling between branches is in the conductivity, and is left out of the shares of the heat and of the medians.", "Wavevectors q are in the reciprocal axes of the conventional cell.", "The values leave out spin–orbit coupling.", "The remaining notes are on the crystal's structure and ground state.", "r²SCAN puts Cu's and Ag's filled d levels too high, so such a compound's gap is typically 0.6 to 1.1 eV too narrow, and can close."], "caution": "Some of these results are doubtful; see the notes after them.", "values": {"conductivity_W_per_m_K": 2.4, "conductivity_by_axis_W_per_m_K": {"a": 2.4, "b": 2.7, "c": 2.3}, "isotopically_pure_conductivity_W_per_m_K": 2.5, "conductivity_in_100_nm_grains_W_per_m_K": 1.5, "conductivity_by_axis_within_one_100_nm_grain_W_per_m_K": {"a": 1.6, "b": 1.7, "c": 1.3}, "frequency_below_which_heat_is_carried_in_100_nm_grains_cm-1": {"50%": 40, "90%": 83}, "percent_of_heat_by_the_lowest_three_branches_in_100_nm_grains": 78, "lattice_thermal_diffusivity_mm2_per_s": 1.4, "isochoric_heat_capacity_MJ_per_m3_K": 1.71, "heat_carriers": {"median_free_path_nm": 52, "median_speed_km_per_s": 2.1, "median_lifetime_ps": 20, "percent_of_heat_capacity_that_carries_half_the_heat": 0.53}, "frequency_below_which_heat_is_carried_cm-1": {"50%": 33, "90%": 73}, "percent_of_heat_by_frequency_cm-1": {"0 to 10": 5, "10 to 20": 21, "20 to 30": 21, "30 to 40": 17, "40 to 50": 17, "50 to 60": 7, "60 to 70": 2, "70 to 80": 4, "80 to 90": 2, "90 to 100": 1, "over 100": 4}, "percent_of_heat_by_branch": {"1": 34, "2": 31, "3": 21, "4": 1, "5": 1, "6": 4, "7 to 24": 7}, "modes_that_carry_the_most_heat": [{"branch": 3, "at": "q = (0, 1/7, 0)", "equivalent_wavevectors": 2, "frequency_cm-1": 26, "speed_km_per_s": 4.4, "lifetime_ps": 55, "percent_of_heat": 3.2}, {"branch": 3, "at": "q = (0, 0, 1/5)", "equivalent_wavevectors": 2, "frequency_cm-1": 23, "speed_km_per_s": 3.9, "lifetime_ps": 56, "percent_of_heat": 2.6}, {"branch": 1, "at": "q = (1/9, 0, 0)", "equivalent_wavevectors": 2, "frequency_cm-1": 8, "speed_km_per_s": 1.8, "lifetime_ps": 380, "percent_of_heat": 2.6}, {"branch": 3, "at": "q = (1/9, 1/7, 0)", "equivalent_wavevectors": 4, "frequency_cm-1": 30, "speed_km_per_s": 4.0, "lifetime_ps": 32, "percent_of_heat": 2.5}, {"branch": 3, "at": "q = (1/9, 1/7, 1/5)", "equivalent_wavevectors": 8, "frequency_cm-1": 40, "speed_km_per_s": 4.0, "lifetime_ps": 16, "percent_of_heat": 2.2}, {"branch": 1, "at": "q = (1/9, 1/7, 1/5)", "equivalent_wavevectors": 8, "frequency_cm-1": 17, "speed_km_per_s": 1.9, "lifetime_ps": 70, "percent_of_heat": 2.2}, {"branch": 3, "at": "q = (0, 1/7, 1/5)", "equivalent_wavevectors": 4, "frequency_cm-1": 37, "speed_km_per_s": 4.4, "lifetime_ps": 23, "percent_of_heat": 2.2}, {"branch": 1, "at": "q = (0, 0, 1/5)", "equivalent_wavevectors": 2, "frequency_cm-1": 15, "speed_km_per_s": 2.5, "lifetime_ps": 110, "percent_of_heat": 2.1}], "heat_capacity_weighted_anharmonic_linewidth_percent_of_frequency": 5.0, "that_linewidth_without_four_phonon_scattering_percent": 2.9, "cubic_forces_at_classical_thermal_displacements_percent_of_harmonic": 29, "four_phonon_percent_of_heat_carrying_phonons_scattering": 22, "tunnelling_percent_of_conductivity": 6}, "structure": {"cell": {"a": 8.094, "b": 8.215, "c": 11.456}, "sites": [["Cu", "8b", 0.25, 0.25, 0], ["Zn", "4a", 0, 0, 0.2297], ["Si", "4a", 0, 0, 0.7298], ["Te", "8c", 0, 0.2421, 0.8653], ["Se", "8d", 0.2351, 0, 0.6103]], "relaxed_in": "r²SCAN", "starting_structure": "a calculated one from the Open Quantum Materials Database"}, "ground_state": {"method": "r²SCAN", "program": "dft", "energy_above_hull_meV_per_atom": 48, "magnetic_order": "none"}, "notes_on_the_results": {"notes": ["The conductivity would be 30% higher without four-phonon scattering, and 1% lower in the relaxation-time approximation.", "Our own correction for the longest sound waves, which phono3py's mesh samples poorly, gives 14% of the conductivity.", "The grains' walls are taken to scatter every phonon. The conductivity in grains includes 0.15 W/(m K) of tunnelling, which was calculated again with the walls' scattering added to the modes' widths. The values by axis within one grain include tunnelling.", "Tunnelling isn't calculated again for the mean values without four-phonon scattering and with one isotope of each element, but is held at 0.14 W/(m K).", "By the fitted force constants, the lowest optical mode at Γ is 58 cm⁻¹, moving the atoms mostly along a, with 35% of its kinetic energy on Zn, 26% on Se, 19% on Cu and 18% on Te; and the lowest mode of the waves that double the cell, at the zone-boundary point q = (1, 0, 0), is 39 cm⁻¹, moving the atoms mostly along a, with 60% of its kinetic energy on Te and 40% on Cu. Under 40 cm⁻¹ the fit can be off by tens of cm⁻¹, and can hide a weak instability. A mode can be low because its atoms are heavy, so these shares needn't show which atom is held most loosely.", "At 600 K its phonons are strongly damped. Heat then also shifts their frequencies, which is left out, and can change the value by a third or more.", "A separate calculation of its harmonic spectrum, by frozen waves, found no imaginary mode at its own wavevectors."]}, "run_times": {"this_property": ["Drawing of randomly displaced supercells: 1 s on 4 vCPUs (Intel Xeon).", "r²SCAN single point, 182 runs: from 16 s (24 atoms, 32 k-points) to 81 s (40 atoms, 60 k-points) on 16 vCPUs, summing to 95 min.", "r²SCAN DFPT permittivity and Born charges with their ground state (8 atoms, 200 k-points, further k-points of its own for the field's response): 81 s on 16 vCPUs (AMD EPYC).", "phono3py and FourPhonon, phonon Boltzmann transport with three-phonon scattering and randomly sampled four-phonon processes, after a fit of force constants to given forces (8 atoms, 1,260 three-phonon q-points): 3.3 min on 16 vCPUs (AMD EPYC).", "Together these used 27 vCPU-hours."]}}